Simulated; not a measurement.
{"formula": "CaPdScO4", "space_group": "C2/c", "property": "band gap", "method": {"name": "HSE06, without phonons or spin–orbit coupling", "program": "dft", "known_error": "In our one test on a magnet of a 4d or 5d metal HSE06's gap was about 2 eV wider than the measured one, and in 44 magnetic insulators of 3d metals it missed by 0.7 eV on average."}, "notes": ["HSE06's band edges were sought on its k-mesh, at points where the ground state's bands lie at or near their edges, and where its own levels pointed to a narrower gap. So a place that symmetry doesn't fix is usually taken from those bands, and is only rough.", "Coordinates of k are in the reciprocal axes of the conventional cell.", "The remaining notes are on the crystal's structure and ground state.", "r²SCAN can choose the wrong magnetic order, or give one to a crystal that really has none."], "structure": {"cell": {"a": 9.493, "b": 7.536, "c": 6.576, "beta": 131.33}, "sites": [["Ca", "4e", 0, 0.4241, 0.25], ["Pd", "4c", 0.25, 0.25, 0], ["Sc", "4a", 0, 0, 0], ["O", "8f", 0.0181, 0.278, 0.9652], ["O", "8f", 0.1891, 0.0131, 0.4316]], "relaxed_in": "r²SCAN", "starting_structure": "a calculated one from the Alexandria database"}, "values": {"band_gap_eV": 2.01, "gap_type": "indirect", "valence_top_at": "zone-boundary point k = (0.5, 0.5, −0.5)", "conduction_bottom_at": "zone-boundary point k = (0, 0, 0.5)", "least_direct_gap_eV": 2.24, "least_direct_gap_at": "near k = (0.13, 0.88, −0.13)", "sizes_of_the_largest_moments_within_atomic_spheres_μB": {"Pd": 0.51, "O": 0.13}}, "ground_state": {"method": "r²SCAN", "program": "dft", "energy_above_hull_meV_per_atom": 91, "band_gap_eV": 0.71, "magnetic_order": "antiferromagnetic"}, "notes_on_the_results": {"notes": ["The remaining notes are on the crystal's structure and ground state.", "The crystal's relaxation began in space group Imma with 14 atoms in the primitive cell, and didn't keep that symmetry."]}, "run_times": {"this_property": ["HSE06 single point with band energies (14 atoms, 45 k-points, bands at 10 k-points, spin-polarised): 42 s on 16 vCPUs (AMD EPYC)."]}}